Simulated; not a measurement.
{"series": "on several surfaces: Y(MeCp)₃ binds at X–H and loses MeCp as MeCpH", "what_changes": "the surface", "about": "These values are gathered from the members' own records, and the series may have further members that aren't given here. A pair of members is compared in the methods that have both. The methods disagree on it if two put it in opposite orders, each by more than any stated margin, and it's otherwise too close to tell if one is within that margin. Signs are counted likewise. A percentage is null where the mean size is within the margin. Agreement between methods doesn't show that they're right.", "quantities": [{"quantity": "the barrier from the lowest earlier minimum on the surface to the saddle, in eV", "methods_and_checks": [{"for": ["Si(100)-(2×1), with one H on each dimer atom"], "about": "Plane-wave PAW DFT on slabs in VASP 6.6.1, with no zero-point terms. A learned potential proposed the structures, r²SCAN+rVV10 converged them, and any other method is a single point on those. This sort of step hasn't been checked against measurements. Where 17 of our saddles' energies from the gas were set against experiments, mostly for small molecules on silicon and metals, r²SCAN+rVV10 was off by 0.38 eV on average (70% of their mean size), and too low in 16. On the same structures the error was 0.30 eV (55%) in rev-vdW-DF2, 0.28 eV (51%) in RPBE. These checks, and any counts of repeated searches, are from calculations in our DFT code, another code. On our DFT code's structures for 81 cases, VASP's barriers and energies differed from that code's by a mean 0.016 eV in r²SCAN+rVV10 (1.4% of their mean size), by 0.009 eV or less in HSE06-D3(BJ) and RPBE (under 1%), and by 0.031 eV in rev-vdW-DF2 (3%). In the 38 quickest of 64 cases that were repeated whole, r²SCAN+rVV10's values differed by a median 0.013 eV (1%). But three of those searches ended with another path or site, and had values up to fourfold, or 1.5 eV, apart. RPBE has no dispersion term, so can put a state that dispersion binds, as it does a large adsorbed molecule, far too high. The methods' agreement is therefore also counted without it."}, {"for": ["hydroxylated α-Al₂O₃(0001), with 15.3 bridging OH per nm²"], "about": "Plane-wave PAW DFT on slabs in VASP 6.6.1, with no zero-point terms. A learned potential proposed the structures, r²SCAN+rVV10 converged them, and any other method is a single point on those. This sort of step missed our check against measurements. Against 4 measured apparent activation energies, of silanes with silica's OH and of water with Al–CH₃, with zero-point terms added, r²SCAN+rVV10 was off by 0.27 eV on average (31% of their mean size), and too low in 2. On the same structures the error was 0.26 eV (30%) in HSE06-D3(BJ), 0.28 eV (33%) in rev-vdW-DF2, 0.48 eV (56%) in RPBE. Of 5 differences over 0.3 eV between those cases, r²SCAN+rVV10 had the right sign in 3, and was off by 0.45 eV (55%) on average. One reference was measured in supercritical CO₂, and one is our slope through two measured rates. No barrier of a metal precursor, or on a nitride, was checked. As a rough test of energies, one molecule's ligand exchanges in r²SCAN+rVV10 released this share of a whole cycle's measured heat, which includes the film's condensation: 72% for Al₂O₃. These checks, and any counts of repeated searches, are from calculations in our DFT code, another code. On our DFT code's structures for 81 cases, VASP's barriers and energies differed from that code's by a mean 0.016 eV in r²SCAN+rVV10 (1.4% of their mean size), by 0.009 eV or less in HSE06-D3(BJ) and RPBE (under 1%), and by 0.031 eV in rev-vdW-DF2 (3%). In the 38 quickest of 64 cases that were repeated whole, r²SCAN+rVV10's values differed by a median 0.013 eV (1%). But three of those searches ended with another path or site, and had values up to fourfold, or 1.5 eV, apart. RPBE has no dispersion term, so can put a state that dispersion binds, as it does a large adsorbed molecule, far too high. The methods' agreement is therefore also counted without it."}, {"for": ["β-Si₃N₄(0001) with 6.0 NH₂ and 6.0 NH per nm²"], "about": "Plane-wave PAW DFT on slabs in VASP 6.6.1, with no zero-point terms. A learned potential proposed the structures, r²SCAN+rVV10 converged them, and any other method is a single point on those. This sort of step missed our check against measurements. Against 4 measured apparent activation energies, of silanes with silica's OH and of water with Al–CH₃, with zero-point terms added, r²SCAN+rVV10 was off by 0.27 eV on average (31% of their mean size), and too low in 2. On the same structures the error was 0.26 eV (30%) in HSE06-D3(BJ), 0.28 eV (33%) in rev-vdW-DF2, 0.48 eV (56%) in RPBE. Of 5 differences over 0.3 eV between those cases, r²SCAN+rVV10 had the right sign in 3, and was off by 0.45 eV (55%) on average. One reference was measured in supercritical CO₂, and one is our slope through two measured rates. No barrier of a metal precursor, or on a nitride, was checked. As a rough test of energies, one molecule's ligand exchanges in r²SCAN+rVV10 released this share of a whole cycle's measured heat, which includes the film's condensation: 72% for Al₂O₃. These checks, and any counts of repeated searches, are from calculations in our DFT code, another code. On our DFT code's structures for 81 cases, VASP's barriers and energies differed from that code's by a mean 0.016 eV in r²SCAN+rVV10 (1.4% of their mean size), by 0.009 eV or less in HSE06-D3(BJ) and RPBE (under 1%), and by 0.031 eV in rev-vdW-DF2 (3%). In the 38 quickest of 64 cases that were repeated whole, r²SCAN+rVV10's values differed by a median 0.013 eV (1%). But three of those searches ended with another path or site, and had values up to fourfold, or 1.5 eV, apart. RPBE has no dispersion term, so can put a state that dispersion binds, as it does a large adsorbed molecule, far too high. The methods' agreement is therefore also counted without it. A value “on a cluster” is a hybrid's on the slab, corrected to the named method on a cluster that is cut from it, and so isn't independent of that hybrid's."}], "members": [{"member": "Si(100)-(2×1), with one H on each dimer atom", "r²SCAN+rVV10": 1.06, "HSE06-D3(BJ)": 1.04, "rev-vdW-DF2": 0.97, "RPBE": 1.38}, {"member": "hydroxylated α-Al₂O₃(0001), with 15.3 bridging OH per nm²", "r²SCAN+rVV10": 1.35, "HSE06-D3(BJ)": 1.53, "rev-vdW-DF2": 1.22, "RPBE": 1.01}, {"member": "β-Si₃N₄(0001) with 6.0 NH₂ and 6.0 NH per nm²", "r²SCAN+rVV10": 1.73, "HSE06-D3(BJ)": 1.86, "rev-vdW-DF2": 1.67, "RPBE": 1.89, "ωB97M-V on a cluster": 2.0}], "agreement": {"margin": 0.03, "all methods but RPBE and ωB97M-V on a cluster": {"on_each_member's_sign": {"agree": 3, "disagree": 0}, "on_each_pair's_order": {"agree": 3, "disagree": 0}}, "all methods": {"on_each_member's_sign": {"agree": 3, "disagree": 0}, "on_each_pair's_order": {"agree": 2, "disagree": 1}}, "HSE06-D3(BJ) against r²SCAN+rVV10": {"on_each_member's_sign": {"agree": 3, "disagree": 0}, "on_each_pair's_order": {"agree": 3, "disagree": 0}, "mean_difference": 0.0967, "mean_absolute_difference_as_percent_of_the_mean_size": 8.0, "mean_absolute_difference_in_changes_between_members_as_percent_of_their_mean_size": 29.9}, "rev-vdW-DF2 against r²SCAN+rVV10": {"on_each_member's_sign": {"agree": 3, "disagree": 0}, "on_each_pair's_order": {"agree": 3, "disagree": 0}, "mean_difference": -0.0933, "mean_absolute_difference_as_percent_of_the_mean_size": 6.8, "mean_absolute_difference_in_changes_between_members_as_percent_of_their_mean_size": 10.4}, "RPBE against r²SCAN+rVV10": {"on_each_member's_sign": {"agree": 3, "disagree": 0}, "on_each_pair's_order": {"agree": 2, "disagree": 1}, "mean_difference": 0.0467, "mean_absolute_difference_as_percent_of_the_mean_size": 19.8, "mean_absolute_difference_in_changes_between_members_as_percent_of_their_mean_size": 98.5}}}, {"quantity": "the largest rise on the whole way from the reactants to the products, any desorption included, in eV", "methods_and_checks": [{"for": ["Si(100)-(2×1), with one H on each dimer atom"], "about": "Plane-wave PAW DFT on slabs in VASP 6.6.1, with no zero-point terms. A learned potential proposed the structures, r²SCAN+rVV10 converged them, and any other method is a single point on those. This sort of step hasn't been checked against measurements. Where 17 of our saddles' energies from the gas were set against experiments, mostly for small molecules on silicon and metals, r²SCAN+rVV10 was off by 0.38 eV on average (70% of their mean size), and too low in 16. On the same structures the error was 0.30 eV (55%) in rev-vdW-DF2, 0.28 eV (51%) in RPBE. These checks, and any counts of repeated searches, are from calculations in our DFT code, another code. On our DFT code's structures for 81 cases, VASP's barriers and energies differed from that code's by a mean 0.016 eV in r²SCAN+rVV10 (1.4% of their mean size), by 0.009 eV or less in HSE06-D3(BJ) and RPBE (under 1%), and by 0.031 eV in rev-vdW-DF2 (3%). In the 38 quickest of 64 cases that were repeated whole, r²SCAN+rVV10's values differed by a median 0.013 eV (1%). But three of those searches ended with another path or site, and had values up to fourfold, or 1.5 eV, apart. RPBE has no dispersion term, so can put a state that dispersion binds, as it does a large adsorbed molecule, far too high. The methods' agreement is therefore also counted without it."}, {"for": ["hydroxylated α-Al₂O₃(0001), with 15.3 bridging OH per nm²"], "about": "Plane-wave PAW DFT on slabs in VASP 6.6.1, with no zero-point terms. A learned potential proposed the structures, r²SCAN+rVV10 converged them, and any other method is a single point on those. This sort of step missed our check against measurements. Against 4 measured apparent activation energies, of silanes with silica's OH and of water with Al–CH₃, with zero-point terms added, r²SCAN+rVV10 was off by 0.27 eV on average (31% of their mean size), and too low in 2. On the same structures the error was 0.26 eV (30%) in HSE06-D3(BJ), 0.28 eV (33%) in rev-vdW-DF2, 0.48 eV (56%) in RPBE. Of 5 differences over 0.3 eV between those cases, r²SCAN+rVV10 had the right sign in 3, and was off by 0.45 eV (55%) on average. One reference was measured in supercritical CO₂, and one is our slope through two measured rates. No barrier of a metal precursor, or on a nitride, was checked. As a rough test of energies, one molecule's ligand exchanges in r²SCAN+rVV10 released this share of a whole cycle's measured heat, which includes the film's condensation: 72% for Al₂O₃. These checks, and any counts of repeated searches, are from calculations in our DFT code, another code. On our DFT code's structures for 81 cases, VASP's barriers and energies differed from that code's by a mean 0.016 eV in r²SCAN+rVV10 (1.4% of their mean size), by 0.009 eV or less in HSE06-D3(BJ) and RPBE (under 1%), and by 0.031 eV in rev-vdW-DF2 (3%). In the 38 quickest of 64 cases that were repeated whole, r²SCAN+rVV10's values differed by a median 0.013 eV (1%). But three of those searches ended with another path or site, and had values up to fourfold, or 1.5 eV, apart. RPBE has no dispersion term, so can put a state that dispersion binds, as it does a large adsorbed molecule, far too high. The methods' agreement is therefore also counted without it."}, {"for": ["β-Si₃N₄(0001) with 6.0 NH₂ and 6.0 NH per nm²"], "about": "Plane-wave PAW DFT on slabs in VASP 6.6.1, with no zero-point terms. A learned potential proposed the structures, r²SCAN+rVV10 converged them, and any other method is a single point on those. This sort of step missed our check against measurements. Against 4 measured apparent activation energies, of silanes with silica's OH and of water with Al–CH₃, with zero-point terms added, r²SCAN+rVV10 was off by 0.27 eV on average (31% of their mean size), and too low in 2. On the same structures the error was 0.26 eV (30%) in HSE06-D3(BJ), 0.28 eV (33%) in rev-vdW-DF2, 0.48 eV (56%) in RPBE. Of 5 differences over 0.3 eV between those cases, r²SCAN+rVV10 had the right sign in 3, and was off by 0.45 eV (55%) on average. One reference was measured in supercritical CO₂, and one is our slope through two measured rates. No barrier of a metal precursor, or on a nitride, was checked. As a rough test of energies, one molecule's ligand exchanges in r²SCAN+rVV10 released this share of a whole cycle's measured heat, which includes the film's condensation: 72% for Al₂O₃. These checks, and any counts of repeated searches, are from calculations in our DFT code, another code. On our DFT code's structures for 81 cases, VASP's barriers and energies differed from that code's by a mean 0.016 eV in r²SCAN+rVV10 (1.4% of their mean size), by 0.009 eV or less in HSE06-D3(BJ) and RPBE (under 1%), and by 0.031 eV in rev-vdW-DF2 (3%). In the 38 quickest of 64 cases that were repeated whole, r²SCAN+rVV10's values differed by a median 0.013 eV (1%). But three of those searches ended with another path or site, and had values up to fourfold, or 1.5 eV, apart. RPBE has no dispersion term, so can put a state that dispersion binds, as it does a large adsorbed molecule, far too high. The methods' agreement is therefore also counted without it. A value “on a cluster” is a hybrid's on the slab, corrected to the named method on a cluster that is cut from it, and so isn't independent of that hybrid's."}], "members": [{"member": "Si(100)-(2×1), with one H on each dimer atom", "r²SCAN+rVV10": 1.49, "HSE06-D3(BJ)": 1.36, "rev-vdW-DF2": 1.37, "RPBE": 2.04}, {"member": "hydroxylated α-Al₂O₃(0001), with 15.3 bridging OH per nm²", "r²SCAN+rVV10": 1.35, "HSE06-D3(BJ)": 1.53, "rev-vdW-DF2": 1.22, "RPBE": 2.54}, {"member": "β-Si₃N₄(0001) with 6.0 NH₂ and 6.0 NH per nm²", "r²SCAN+rVV10": 1.73, "HSE06-D3(BJ)": 1.86, "rev-vdW-DF2": 1.67, "RPBE": 2.77, "ωB97M-V on a cluster": 2.0}], "agreement": {"margin": 0.03, "all methods but RPBE and ωB97M-V on a cluster": {"on_each_member's_sign": {"agree": 3, "disagree": 0}, "on_each_pair's_order": {"agree": 2, "disagree": 1}}, "all methods": {"on_each_member's_sign": {"agree": 3, "disagree": 0}, "on_each_pair's_order": {"agree": 2, "disagree": 1}}, "HSE06-D3(BJ) against r²SCAN+rVV10": {"on_each_member's_sign": {"agree": 3, "disagree": 0}, "on_each_pair's_order": {"agree": 2, "disagree": 1}, "mean_difference": 0.06, "mean_absolute_difference_as_percent_of_the_mean_size": 9.6, "mean_absolute_difference_in_changes_between_members_as_percent_of_their_mean_size": 81.6}, "rev-vdW-DF2 against r²SCAN+rVV10": {"on_each_member's_sign": {"agree": 3, "disagree": 0}, "on_each_pair's_order": {"agree": 3, "disagree": 0}, "mean_difference": -0.103, "mean_absolute_difference_as_percent_of_the_mean_size": 6.8, "mean_absolute_difference_in_changes_between_members_as_percent_of_their_mean_size": 18.4}, "RPBE against r²SCAN+rVV10": {"on_each_member's_sign": {"agree": 3, "disagree": 0}, "on_each_pair's_order": {"agree": 2, "disagree": 1}, "mean_difference": 0.927, "mean_absolute_difference_as_percent_of_the_mean_size": 60.8, "mean_absolute_difference_in_changes_between_members_as_percent_of_their_mean_size": 168.4}}}, {"quantity": "the saddle's energy from the gas, in eV", "methods_and_checks": [{"for": ["Si(100)-(2×1), with one H on each dimer atom"], "about": "Plane-wave PAW DFT on slabs in VASP 6.6.1, with no zero-point terms. A learned potential proposed the structures, r²SCAN+rVV10 converged them, and any other method is a single point on those. This sort of step hasn't been checked against measurements. Where 17 of our saddles' energies from the gas were set against experiments, mostly for small molecules on silicon and metals, r²SCAN+rVV10 was off by 0.38 eV on average (70% of their mean size), and too low in 16. On the same structures the error was 0.30 eV (55%) in rev-vdW-DF2, 0.28 eV (51%) in RPBE. These checks, and any counts of repeated searches, are from calculations in our DFT code, another code. On our DFT code's structures for 81 cases, VASP's barriers and energies differed from that code's by a mean 0.016 eV in r²SCAN+rVV10 (1.4% of their mean size), by 0.009 eV or less in HSE06-D3(BJ) and RPBE (under 1%), and by 0.031 eV in rev-vdW-DF2 (3%). In the 38 quickest of 64 cases that were repeated whole, r²SCAN+rVV10's values differed by a median 0.013 eV (1%). But three of those searches ended with another path or site, and had values up to fourfold, or 1.5 eV, apart. RPBE has no dispersion term, so can put a state that dispersion binds, as it does a large adsorbed molecule, far too high. The methods' agreement is therefore also counted without it."}, {"for": ["hydroxylated α-Al₂O₃(0001), with 15.3 bridging OH per nm²"], "about": "Plane-wave PAW DFT on slabs in VASP 6.6.1, with no zero-point terms. A learned potential proposed the structures, r²SCAN+rVV10 converged them, and any other method is a single point on those. This sort of step missed our check against measurements. Against 4 measured apparent activation energies, of silanes with silica's OH and of water with Al–CH₃, with zero-point terms added, r²SCAN+rVV10 was off by 0.27 eV on average (31% of their mean size), and too low in 2. On the same structures the error was 0.26 eV (30%) in HSE06-D3(BJ), 0.28 eV (33%) in rev-vdW-DF2, 0.48 eV (56%) in RPBE. Of 5 differences over 0.3 eV between those cases, r²SCAN+rVV10 had the right sign in 3, and was off by 0.45 eV (55%) on average. One reference was measured in supercritical CO₂, and one is our slope through two measured rates. No barrier of a metal precursor, or on a nitride, was checked. As a rough test of energies, one molecule's ligand exchanges in r²SCAN+rVV10 released this share of a whole cycle's measured heat, which includes the film's condensation: 72% for Al₂O₃. These checks, and any counts of repeated searches, are from calculations in our DFT code, another code. On our DFT code's structures for 81 cases, VASP's barriers and energies differed from that code's by a mean 0.016 eV in r²SCAN+rVV10 (1.4% of their mean size), by 0.009 eV or less in HSE06-D3(BJ) and RPBE (under 1%), and by 0.031 eV in rev-vdW-DF2 (3%). In the 38 quickest of 64 cases that were repeated whole, r²SCAN+rVV10's values differed by a median 0.013 eV (1%). But three of those searches ended with another path or site, and had values up to fourfold, or 1.5 eV, apart. RPBE has no dispersion term, so can put a state that dispersion binds, as it does a large adsorbed molecule, far too high. The methods' agreement is therefore also counted without it."}, {"for": ["β-Si₃N₄(0001) with 6.0 NH₂ and 6.0 NH per nm²"], "about": "Plane-wave PAW DFT on slabs in VASP 6.6.1, with no zero-point terms. A learned potential proposed the structures, r²SCAN+rVV10 converged them, and any other method is a single point on those. This sort of step missed our check against measurements. Against 4 measured apparent activation energies, of silanes with silica's OH and of water with Al–CH₃, with zero-point terms added, r²SCAN+rVV10 was off by 0.27 eV on average (31% of their mean size), and too low in 2. On the same structures the error was 0.26 eV (30%) in HSE06-D3(BJ), 0.28 eV (33%) in rev-vdW-DF2, 0.48 eV (56%) in RPBE. Of 5 differences over 0.3 eV between those cases, r²SCAN+rVV10 had the right sign in 3, and was off by 0.45 eV (55%) on average. One reference was measured in supercritical CO₂, and one is our slope through two measured rates. No barrier of a metal precursor, or on a nitride, was checked. As a rough test of energies, one molecule's ligand exchanges in r²SCAN+rVV10 released this share of a whole cycle's measured heat, which includes the film's condensation: 72% for Al₂O₃. These checks, and any counts of repeated searches, are from calculations in our DFT code, another code. On our DFT code's structures for 81 cases, VASP's barriers and energies differed from that code's by a mean 0.016 eV in r²SCAN+rVV10 (1.4% of their mean size), by 0.009 eV or less in HSE06-D3(BJ) and RPBE (under 1%), and by 0.031 eV in rev-vdW-DF2 (3%). In the 38 quickest of 64 cases that were repeated whole, r²SCAN+rVV10's values differed by a median 0.013 eV (1%). But three of those searches ended with another path or site, and had values up to fourfold, or 1.5 eV, apart. RPBE has no dispersion term, so can put a state that dispersion binds, as it does a large adsorbed molecule, far too high. The methods' agreement is therefore also counted without it. A value “on a cluster” is a hybrid's on the slab, corrected to the named method on a cluster that is cut from it, and so isn't independent of that hybrid's."}], "members": [{"member": "Si(100)-(2×1), with one H on each dimer atom", "r²SCAN+rVV10": 0.41, "HSE06-D3(BJ)": 0.26, "rev-vdW-DF2": 0.33, "RPBE": 2.04}, {"member": "hydroxylated α-Al₂O₃(0001), with 15.3 bridging OH per nm²", "r²SCAN+rVV10": 0.31, "HSE06-D3(BJ)": 0.24, "rev-vdW-DF2": 0.34, "RPBE": 2.54}, {"member": "β-Si₃N₄(0001) with 6.0 NH₂ and 6.0 NH per nm²", "r²SCAN+rVV10": 0.62, "HSE06-D3(BJ)": 0.71, "rev-vdW-DF2": 0.74, "RPBE": 2.77, "ωB97M-V on a cluster": 0.8}], "agreement": {"margin": 0.03, "all methods but RPBE and ωB97M-V on a cluster": {"on_each_member's_sign": {"agree": 3, "disagree": 0}, "on_each_pair's_order": {"agree": 2, "disagree": 0, "too_close_to_tell": 1}}, "all methods": {"on_each_member's_sign": {"agree": 3, "disagree": 0}, "on_each_pair's_order": {"agree": 2, "disagree": 1}}, "HSE06-D3(BJ) against r²SCAN+rVV10": {"on_each_member's_sign": {"agree": 3, "disagree": 0}, "on_each_pair's_order": {"agree": 2, "disagree": 0, "too_close_to_tell": 1}, "mean_difference": -0.0433, "mean_absolute_difference_as_percent_of_the_mean_size": 23.1, "mean_absolute_difference_in_changes_between_members_as_percent_of_their_mean_size": 77.4}, "rev-vdW-DF2 against r²SCAN+rVV10": {"on_each_member's_sign": {"agree": 3, "disagree": 0}, "on_each_pair's_order": {"agree": 2, "disagree": 0, "too_close_to_tell": 1}, "mean_difference": 0.0233, "mean_absolute_difference_as_percent_of_the_mean_size": 17.2, "mean_absolute_difference_in_changes_between_members_as_percent_of_their_mean_size": 64.5}, "RPBE against r²SCAN+rVV10": {"on_each_member's_sign": {"agree": 3, "disagree": 0}, "on_each_pair's_order": {"agree": 2, "disagree": 1}, "mean_difference": 2.0, "mean_absolute_difference_as_percent_of_the_mean_size": 448.5, "mean_absolute_difference_in_changes_between_members_as_percent_of_their_mean_size": 193.5}}}, {"quantity": "the adsorption energy, in eV", "methods_and_checks": [{"for": ["Si(100)-(2×1), with one H on each dimer atom"], "about": "Plane-wave PAW DFT on slabs in VASP 6.6.1, with no zero-point terms. A learned potential proposed the structures, r²SCAN+rVV10 converged them, and any other method is a single point on those. This sort of step hasn't been checked against measurements. Where 17 of our saddles' energies from the gas were set against experiments, mostly for small molecules on silicon and metals, r²SCAN+rVV10 was off by 0.38 eV on average (70% of their mean size), and too low in 16. On the same structures the error was 0.30 eV (55%) in rev-vdW-DF2, 0.28 eV (51%) in RPBE. These checks, and any counts of repeated searches, are from calculations in our DFT code, another code. On our DFT code's structures for 81 cases, VASP's barriers and energies differed from that code's by a mean 0.016 eV in r²SCAN+rVV10 (1.4% of their mean size), by 0.009 eV or less in HSE06-D3(BJ) and RPBE (under 1%), and by 0.031 eV in rev-vdW-DF2 (3%). In the 38 quickest of 64 cases that were repeated whole, r²SCAN+rVV10's values differed by a median 0.013 eV (1%). But three of those searches ended with another path or site, and had values up to fourfold, or 1.5 eV, apart. RPBE has no dispersion term, so can put a state that dispersion binds, as it does a large adsorbed molecule, far too high. The methods' agreement is therefore also counted without it."}, {"for": ["hydroxylated α-Al₂O₃(0001), with 15.3 bridging OH per nm²"], "about": "Plane-wave PAW DFT on slabs in VASP 6.6.1, with no zero-point terms. A learned potential proposed the structures, r²SCAN+rVV10 converged them, and any other method is a single point on those. This sort of step missed our check against measurements. Against 4 measured apparent activation energies, of silanes with silica's OH and of water with Al–CH₃, with zero-point terms added, r²SCAN+rVV10 was off by 0.27 eV on average (31% of their mean size), and too low in 2. On the same structures the error was 0.26 eV (30%) in HSE06-D3(BJ), 0.28 eV (33%) in rev-vdW-DF2, 0.48 eV (56%) in RPBE. Of 5 differences over 0.3 eV between those cases, r²SCAN+rVV10 had the right sign in 3, and was off by 0.45 eV (55%) on average. One reference was measured in supercritical CO₂, and one is our slope through two measured rates. No barrier of a metal precursor, or on a nitride, was checked. As a rough test of energies, one molecule's ligand exchanges in r²SCAN+rVV10 released this share of a whole cycle's measured heat, which includes the film's condensation: 72% for Al₂O₃. These checks, and any counts of repeated searches, are from calculations in our DFT code, another code. On our DFT code's structures for 81 cases, VASP's barriers and energies differed from that code's by a mean 0.016 eV in r²SCAN+rVV10 (1.4% of their mean size), by 0.009 eV or less in HSE06-D3(BJ) and RPBE (under 1%), and by 0.031 eV in rev-vdW-DF2 (3%). In the 38 quickest of 64 cases that were repeated whole, r²SCAN+rVV10's values differed by a median 0.013 eV (1%). But three of those searches ended with another path or site, and had values up to fourfold, or 1.5 eV, apart. RPBE has no dispersion term, so can put a state that dispersion binds, as it does a large adsorbed molecule, far too high. The methods' agreement is therefore also counted without it."}, {"for": ["β-Si₃N₄(0001) with 6.0 NH₂ and 6.0 NH per nm²"], "about": "Plane-wave PAW DFT on slabs in VASP 6.6.1, with no zero-point terms. A learned potential proposed the structures, r²SCAN+rVV10 converged them, and any other method is a single point on those. This sort of step missed our check against measurements. Against 4 measured apparent activation energies, of silanes with silica's OH and of water with Al–CH₃, with zero-point terms added, r²SCAN+rVV10 was off by 0.27 eV on average (31% of their mean size), and too low in 2. On the same structures the error was 0.26 eV (30%) in HSE06-D3(BJ), 0.28 eV (33%) in rev-vdW-DF2, 0.48 eV (56%) in RPBE. Of 5 differences over 0.3 eV between those cases, r²SCAN+rVV10 had the right sign in 3, and was off by 0.45 eV (55%) on average. One reference was measured in supercritical CO₂, and one is our slope through two measured rates. No barrier of a metal precursor, or on a nitride, was checked. As a rough test of energies, one molecule's ligand exchanges in r²SCAN+rVV10 released this share of a whole cycle's measured heat, which includes the film's condensation: 72% for Al₂O₃. These checks, and any counts of repeated searches, are from calculations in our DFT code, another code. On our DFT code's structures for 81 cases, VASP's barriers and energies differed from that code's by a mean 0.016 eV in r²SCAN+rVV10 (1.4% of their mean size), by 0.009 eV or less in HSE06-D3(BJ) and RPBE (under 1%), and by 0.031 eV in rev-vdW-DF2 (3%). In the 38 quickest of 64 cases that were repeated whole, r²SCAN+rVV10's values differed by a median 0.013 eV (1%). But three of those searches ended with another path or site, and had values up to fourfold, or 1.5 eV, apart. RPBE has no dispersion term, so can put a state that dispersion binds, as it does a large adsorbed molecule, far too high. The methods' agreement is therefore also counted without it. A value “on a cluster” is a hybrid's on the slab, corrected to the named method on a cluster that is cut from it, and so isn't independent of that hybrid's."}], "members": [{"member": "Si(100)-(2×1), with one H on each dimer atom", "r²SCAN+rVV10": -0.65, "HSE06-D3(BJ)": -0.79, "rev-vdW-DF2": -0.64, "RPBE": 0.66}, {"member": "hydroxylated α-Al₂O₃(0001), with 15.3 bridging OH per nm²", "note": "In its adsorbed state a ligand has slipped on its centre.", "r²SCAN+rVV10": -1.04, "HSE06-D3(BJ)": -1.29, "rev-vdW-DF2": -0.88, "RPBE": 1.53}, {"member": "β-Si₃N₄(0001) with 6.0 NH₂ and 6.0 NH per nm²", "r²SCAN+rVV10": -1.11, "HSE06-D3(BJ)": -1.16, "rev-vdW-DF2": -0.92, "RPBE": 0.89, "ωB97M-V on a cluster": -1.2}], "agreement": {"margin": 0.03, "all methods but RPBE and ωB97M-V on a cluster": {"on_each_member's_sign": {"agree": 3, "disagree": 0}, "on_each_pair's_order": {"agree": 2, "disagree": 1}}, "all methods": {"on_each_member's_sign": {"agree": 0, "disagree": 3}, "on_each_pair's_order": {"agree": 0, "disagree": 3}}, "HSE06-D3(BJ) against r²SCAN+rVV10": {"on_each_member's_sign": {"agree": 3, "disagree": 0}, "on_each_pair's_order": {"agree": 2, "disagree": 1}, "mean_difference": -0.147, "mean_absolute_difference_as_percent_of_the_mean_size": 15.7, "mean_absolute_difference_in_changes_between_members_as_percent_of_their_mean_size": 43.5}, "rev-vdW-DF2 against r²SCAN+rVV10": {"on_each_member's_sign": {"agree": 3, "disagree": 0}, "on_each_pair's_order": {"agree": 3, "disagree": 0}, "mean_difference": 0.12, "mean_absolute_difference_as_percent_of_the_mean_size": 12.9, "mean_absolute_difference_in_changes_between_members_as_percent_of_their_mean_size": 39.1}, "RPBE against r²SCAN+rVV10": {"on_each_member's_sign": {"agree": 0, "disagree": 3}, "on_each_pair's_order": {"agree": 1, "disagree": 2}, "mean_difference": 1.96, "mean_absolute_difference_as_percent_of_the_mean_size": 210.0, "mean_absolute_difference_in_changes_between_members_as_percent_of_their_mean_size": 273.9}}}, {"quantity": "the reaction energy, in eV", "methods_and_checks": [{"for": ["Si(100)-(2×1), with one H on each dimer atom"], "about": "Plane-wave PAW DFT on slabs in VASP 6.6.1, with no zero-point terms. A learned potential proposed the structures, r²SCAN+rVV10 converged them, and any other method is a single point on those. This sort of step hasn't been checked against measurements. Where 17 of our saddles' energies from the gas were set against experiments, mostly for small molecules on silicon and metals, r²SCAN+rVV10 was off by 0.38 eV on average (70% of their mean size), and too low in 16. On the same structures the error was 0.30 eV (55%) in rev-vdW-DF2, 0.28 eV (51%) in RPBE. These checks, and any counts of repeated searches, are from calculations in our DFT code, another code. On our DFT code's structures for 81 cases, VASP's barriers and energies differed from that code's by a mean 0.016 eV in r²SCAN+rVV10 (1.4% of their mean size), by 0.009 eV or less in HSE06-D3(BJ) and RPBE (under 1%), and by 0.031 eV in rev-vdW-DF2 (3%). In the 38 quickest of 64 cases that were repeated whole, r²SCAN+rVV10's values differed by a median 0.013 eV (1%). But three of those searches ended with another path or site, and had values up to fourfold, or 1.5 eV, apart. RPBE has no dispersion term, so can put a state that dispersion binds, as it does a large adsorbed molecule, far too high. The methods' agreement is therefore also counted without it."}, {"for": ["hydroxylated α-Al₂O₃(0001), with 15.3 bridging OH per nm²"], "about": "Plane-wave PAW DFT on slabs in VASP 6.6.1, with no zero-point terms. A learned potential proposed the structures, r²SCAN+rVV10 converged them, and any other method is a single point on those. This sort of step missed our check against measurements. Against 4 measured apparent activation energies, of silanes with silica's OH and of water with Al–CH₃, with zero-point terms added, r²SCAN+rVV10 was off by 0.27 eV on average (31% of their mean size), and too low in 2. On the same structures the error was 0.26 eV (30%) in HSE06-D3(BJ), 0.28 eV (33%) in rev-vdW-DF2, 0.48 eV (56%) in RPBE. Of 5 differences over 0.3 eV between those cases, r²SCAN+rVV10 had the right sign in 3, and was off by 0.45 eV (55%) on average. One reference was measured in supercritical CO₂, and one is our slope through two measured rates. No barrier of a metal precursor, or on a nitride, was checked. As a rough test of energies, one molecule's ligand exchanges in r²SCAN+rVV10 released this share of a whole cycle's measured heat, which includes the film's condensation: 72% for Al₂O₃. These checks, and any counts of repeated searches, are from calculations in our DFT code, another code. On our DFT code's structures for 81 cases, VASP's barriers and energies differed from that code's by a mean 0.016 eV in r²SCAN+rVV10 (1.4% of their mean size), by 0.009 eV or less in HSE06-D3(BJ) and RPBE (under 1%), and by 0.031 eV in rev-vdW-DF2 (3%). In the 38 quickest of 64 cases that were repeated whole, r²SCAN+rVV10's values differed by a median 0.013 eV (1%). But three of those searches ended with another path or site, and had values up to fourfold, or 1.5 eV, apart. RPBE has no dispersion term, so can put a state that dispersion binds, as it does a large adsorbed molecule, far too high. The methods' agreement is therefore also counted without it."}, {"for": ["β-Si₃N₄(0001) with 6.0 NH₂ and 6.0 NH per nm²"], "about": "Plane-wave PAW DFT on slabs in VASP 6.6.1, with no zero-point terms. A learned potential proposed the structures, r²SCAN+rVV10 converged them, and any other method is a single point on those. This sort of step missed our check against measurements. Against 4 measured apparent activation energies, of silanes with silica's OH and of water with Al–CH₃, with zero-point terms added, r²SCAN+rVV10 was off by 0.27 eV on average (31% of their mean size), and too low in 2. On the same structures the error was 0.26 eV (30%) in HSE06-D3(BJ), 0.28 eV (33%) in rev-vdW-DF2, 0.48 eV (56%) in RPBE. Of 5 differences over 0.3 eV between those cases, r²SCAN+rVV10 had the right sign in 3, and was off by 0.45 eV (55%) on average. One reference was measured in supercritical CO₂, and one is our slope through two measured rates. No barrier of a metal precursor, or on a nitride, was checked. As a rough test of energies, one molecule's ligand exchanges in r²SCAN+rVV10 released this share of a whole cycle's measured heat, which includes the film's condensation: 72% for Al₂O₃. These checks, and any counts of repeated searches, are from calculations in our DFT code, another code. On our DFT code's structures for 81 cases, VASP's barriers and energies differed from that code's by a mean 0.016 eV in r²SCAN+rVV10 (1.4% of their mean size), by 0.009 eV or less in HSE06-D3(BJ) and RPBE (under 1%), and by 0.031 eV in rev-vdW-DF2 (3%). In the 38 quickest of 64 cases that were repeated whole, r²SCAN+rVV10's values differed by a median 0.013 eV (1%). But three of those searches ended with another path or site, and had values up to fourfold, or 1.5 eV, apart. RPBE has no dispersion term, so can put a state that dispersion binds, as it does a large adsorbed molecule, far too high. The methods' agreement is therefore also counted without it. A value “on a cluster” is a hybrid's on the slab, corrected to the named method on a cluster that is cut from it, and so isn't independent of that hybrid's."}], "members": [{"member": "Si(100)-(2×1), with one H on each dimer atom", "note": "In RPBE another of its products lies lower.", "r²SCAN+rVV10": 0.47, "HSE06-D3(BJ)": 0.16, "rev-vdW-DF2": 0.34, "RPBE": 1.13}, {"member": "hydroxylated α-Al₂O₃(0001), with 15.3 bridging OH per nm²", "r²SCAN+rVV10": -0.6, "HSE06-D3(BJ)": -0.87, "rev-vdW-DF2": -0.57, "RPBE": 0.29}, {"member": "β-Si₃N₄(0001) with 6.0 NH₂ and 6.0 NH per nm²", "r²SCAN+rVV10": 0.23, "HSE06-D3(BJ)": 0.15, "rev-vdW-DF2": 0.32, "RPBE": 1.13}], "agreement": {"margin": 0.03, "all methods but RPBE": {"on_each_member's_sign": {"agree": 3, "disagree": 0}, "on_each_pair's_order": {"agree": 2, "disagree": 0, "too_close_to_tell": 1}}, "all methods": {"on_each_member's_sign": {"agree": 2, "disagree": 1}, "on_each_pair's_order": {"agree": 2, "disagree": 0, "too_close_to_tell": 1}}, "HSE06-D3(BJ) against r²SCAN+rVV10": {"on_each_member's_sign": {"agree": 3, "disagree": 0}, "on_each_pair's_order": {"agree": 2, "disagree": 0, "too_close_to_tell": 1}, "mean_difference": -0.22, "mean_absolute_difference_as_percent_of_the_mean_size": 50.8, "mean_absolute_difference_in_changes_between_members_as_percent_of_their_mean_size": 21.5}, "rev-vdW-DF2 against r²SCAN+rVV10": {"on_each_member's_sign": {"agree": 3, "disagree": 0}, "on_each_pair's_order": {"agree": 2, "disagree": 0, "too_close_to_tell": 1}, "mean_difference": -0.00333, "mean_absolute_difference_as_percent_of_the_mean_size": 19.2, "mean_absolute_difference_in_changes_between_members_as_percent_of_their_mean_size": 20.6}, "RPBE against r²SCAN+rVV10": {"on_each_member's_sign": {"agree": 2, "disagree": 1}, "on_each_pair's_order": {"agree": 2, "disagree": 0, "too_close_to_tell": 1}, "mean_difference": 0.817, "mean_absolute_difference_as_percent_of_the_mean_size": 188.5, "mean_absolute_difference_in_changes_between_members_as_percent_of_their_mean_size": 22.4}}}]}